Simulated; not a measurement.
{"formula": "BaSmFe2O5", "space_group": "P4/mmm", "property": "lattice thermal conductivity", "of": {"temperature_K": 300}, "method": {"name": "harmonic phonons by finite displacements in r²SCAN+U", "program": "Our DFT code for the forces and phonopy 4.13 for the interpolation, with our own scripts for the force constants and sums", "known_error": "In our tests of r²SCAN, 11 of 136 crystals with a measured structure had an imaginary mode, and in 7 crystals whose lowest mode was at 20i to 73i cm⁻¹, VASP's lay within 9 cm⁻¹ of it."}, "notes": ["Our tests of these vibrations against measurement had no crystal with a partly filled 4f shell in the core.", "The remaining notes are on the crystal's structure and ground state.", "Sm is calculated as trivalent, with its 4f electrons held in the core, so their moment and levels are left out. Its PAW file is pslibrary's, regenerated with an added f projector that was set by agreement with VASP.", "Sm's empty 4f level may really lie below the conduction band, and narrow the gap.", "In our tests on oxides, the gap in r²SCAN with a U missed measured ones by 0.5 eV on average, and was about as often too wide as too narrow.", "r²SCAN+U can choose the wrong magnetic order, or give one to a crystal that really has none."], "caution": "Some of these results are doubtful; see the notes after them.", "structure": {"cell": {"a": 3.957, "c": 7.528}, "sites": [["Ba", "1a", 0, 0, 0], ["Sm", "1b", 0, 0, 0.5], ["Fe", "2h", 0.5, 0.5, 0.268], ["O", "1c", 0.5, 0.5, 0], ["O", "4i", 0, 0.5, 0.3057]], "relaxed_in": "r²SCAN+U (U = 2.5 eV on Fe)", "starting_structure": "a calculated one from the Open Quantum Materials Database"}, "values": {"conductivity_W_per_m_K": null}, "ground_state": {"method": "r²SCAN+U", "program": "our DFT code", "energy_above_hull_meV_per_atom": 24, "magnetic_order_without_4f_moments": "antiferromagnetic"}, "notes_on_the_results": {"notes": ["No conductivity was calculated, since the Boltzmann equation needs every phonon to be real.", "There are imaginary modes at 3 of the 6 wavevectors that were calculated. The lowest calculated mode is 424i cm⁻¹ at M. It has 69% of its kinetic energy on O and 31% on Fe, and moves the atoms mostly along c. O moves furthest. So the crystal, as calculated, would distort at 0 K.", "In a magnet with a gap, an imaginary mode of over half the spectrum's highest frequency may mean that the electrons' calculated state is itself unstable, or nearly so, to another order of charges or orbitals. Its size may then be far off, and it needn't show that the real crystal distorts.", "The remaining notes are on the crystal's structure and ground state.", "The crystal's relaxation began in space group Pmmm with 9 atoms in the primitive cell, and ended within 0.03 Å of the higher symmetry of space group P4/mmm.", "Another structure of this formula, one built by analogy with a form of BaDyFe₂O₅, in space group Pmma, lies 16 meV per atom below the crystal.", "The lowest calculated mixture of competing phases rests on the fitted energy of Fe, with which that metal's compounds are usually off by 0.1 eV for each of its atoms, and seldom by over 0.3. Alloys and other metal-rich compounds of Fe are left out in r²SCAN+U, and one of them might lower the mixture."]}, "run_times": {"this_property": ["Our DFT code, r²SCAN+U single point, 31 runs (spin-polarised): from 21 s (18 atoms, 256 k-points) to 4.9 min (36 atoms, 128 k-points) on 16 vCPUs, summing to 70 min.", "Our DFT code, PBEsol+U single point, 3 runs (18 atoms, spin-polarised): from 8 s (36 k-points) to 26 s (256 k-points) on 4 vCPUs (AMD EPYC), summing to 51 s.", "Our DFT code, PBEsol+U relaxation (18 atoms, 72 k-points, spin-polarised, 7 steps): 28 s on 16 vCPUs (Intel Xeon).", "Our DFT code, PBEsol+U single point with band energies, 2 runs (18 atoms, 200 k-points, spin-polarised): 16 s (bands at 25 k-points) and 26 s (bands at 61 k-points) on 16 vCPUs (Intel Xeon).", "Our DFT code, PBEsol+U single point with band energies (18 atoms, 200 k-points, bands at 14 k-points, spin-polarised): 24 s on 4 vCPUs (AMD EPYC).", "Our DFT code, PBEsol+U DFPT permittivity and Born charges with their ground state (18 atoms, 200 k-points, 800-point k-mesh for the field's response in a reduced basis, spin-polarised): 8.0 min on 16 vCPUs (Intel Xeon).", "phonopy, phonon spectrum and thermal properties from given force constants (9 atoms): 2 s on 4 vCPUs (Intel Xeon).", "phonopy, phonon density of states from given force constants (9 atoms): 2 s on 4 vCPUs (Intel Xeon).", "Together these used 21 vCPU-hours."]}}